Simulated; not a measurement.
{"formula": "CsRbCdBr4", "space_group": "Ama2", "property": "spin–orbit splittings at the band edges", "method": {"name": "r²SCAN with spin–orbit coupling", "program": "dft", "known_error": "In our tests on 11 semiconductors with no atom heavier than tellurium, r²SCAN's split-off energies were typically 5% under the measured ones (in Carrier and Wei, arXiv:cond-mat/0403409), while its gaps are usually too narrow, and its spin splittings have had only one test against measurement (Sakano et al., arXiv:1205.3005)."}, "notes": ["The bands, and so the gap, were made self-consistent with spin–orbit coupling, with no atom moved.", "The remaining notes are on the crystal's structure and ground state.", "The gap of a halide in r²SCAN+rVV10 is typically 25 to 35% too narrow, by our tests."], "caution": "Some of these results are doubtful; see the notes after them.", "structure": {"cell": {"a": 11.182, "b": 11.301, "c": 8.562}, "sites": [["Cs", "4b", 0.25, 0.2025, 0], ["Rb", "4a", 0, 0, 0.4424], ["Cd", "4b", 0.25, 0.2741, 0.4907], ["Br", "4b", 0.25, 0.0667, 0.6322], ["Br", "4b", 0.25, 0.4348, 0.7107], ["Br", "8c", 0.0562, 0.2875, 0.3211]], "relaxed_in": "r²SCAN+rVV10", "starting_structure": "a calculated one, made by putting other elements into a structure from the Materials Project or the Crystallography Open Database and relaxing it with the learned potential PET-OMat"}, "values": {"r²SCAN_gap_without_the_coupling_eV": 4.11, "r²SCAN_gap_with_the_coupling_eV": 3.95, "valence_top_at": "Γ", "conduction_bottom_at": "Γ", "valence_spin_splitting_meV": 0, "valence_spin_splitting_coefficient_α_eV_Å": 0.08, "conduction_spin_splitting_meV": 0, "conduction_spin_splitting_coefficient_α_eV_Å": "under 0.05"}, "ground_state": {"method": "r²SCAN+rVV10", "program": "dft", "energy_above_hull_meV_per_atom": 39, "magnetic_order": "none"}, "notes_on_the_results": {"notes": ["Without the coupling, the valence edge at Γ has three levels within 10 meV. With it, the second pair of levels there lies 12 meV lower than the first, and the third 236 meV lower. The closest fit to one threefold level has a split-off energy of 229 meV. That doesn't count as a value, since without the coupling another level lies only 173 meV beyond them, and may be among those pairs.", "Without the coupling, the conduction edge isn't a threefold level that lies clear of the other bands, so it gets no split-off energy.", "Spins at the valence edge: the band's two branches lie within 1 meV of each other. Near Γ they part by 2αk, with a linear coefficient α of 0.08 eV Å along [1 0 0] and next to nothing across it. The spins keep mostly to one axis, along [0 1 0]. Their component along it makes up 100% of their squared length, with each direction of k weighted by its splitting squared. But the spin–orbit field that splits the branches keeps less to one axis than the spins do, since they follow it more fully along some axes than along others. The field's share, which is the largest α² over the sum of α² along α's three principal axes, is 96%, and counts as the overall share. Rashba's pattern makes up 56% of the spins' squared length, with the same weights.", "Spins at the conduction edge: the band's two branches lie within 1 meV of each other. Near Γ they have no splitting that is linear in k, or one with a coefficient under 0.05 eV Å. The fit gives about 0.009, which is too small to be resolved here."]}, "run_times": {"this_property": ["r²SCAN single point, 2 runs (14 atoms): 20 s (18 k-points) and 26 s (96 k-points) on 4 vCPUs.", "r²SCAN single point with band energies (14 atoms, 18 k-points, bands at 40 k-points): 12 s on 16 vCPUs (Intel Xeon).", "r²SCAN single point with band energies (14 atoms, 18 k-points, bands at 4 k-points): 26 s on 4 vCPUs (Intel Xeon).", "r²SCAN+SOC single point with band energies (14 atoms, 18 k-points, with a search for the band edges over many further k-points): 35 s on 16 vCPUs (AMD EPYC).", "Together these used 17 vCPU-minutes."]}}